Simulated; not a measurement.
{"formula": "AgScS2", "space_group": "C2/m", "property": "relaxed structure and formation energy", "method": {"name": "r²SCAN", "program": "dft", "known_error": "On compounds other than oxides and halides in our tests, it missed measured formation enthalpies by 0.06 eV per atom and volumes by 1.6% on average. Its competing phases and elements may have used any of our builds. Put on one zero, their energies agreed within 0.13 meV per atom in nine of ten, but about one magnetic run in fifty ended in another state."}, "notes": ["A learned potential took the relaxation's first steps, and DFT finished it. No distortion of lower symmetry was looked for, except any that an order of spins or orbitals brings, so the crystal may be unstable against one.", "The hull is built from a list of measured and predicted phases of these elements, in the same method. Most of those were relaxed by a learned potential and then loosely by DFT, which in a few left the potential's cell as it was.", "In our tests the cohesive energies of 22 transition metals missed by 0.4 eV per atom on average, and a compound carries its elements' errors in proportion.", "A label such as S1 counts that element's sites, in the structure's order.", "The formation energy is relative to fcc Ag, hcp Sc (ferromagnetic in r²SCAN, unlike the real metal; the moments lower that metal by about 40 meV per Sc atom) and orthorhombic S₈.", "r²SCAN puts Cu's and Ag's filled d levels too high, so such a compound's gap is typically 0.6 to 1.1 eV too narrow, and can close."], "values": {"formation_energy_eV_per_atom": -1.426, "energy_above_hull_meV_per_atom": 0, "cohesive_energy_eV_per_atom": 4.63, "band_gap_eV": 1.33, "gap_is_direct": false, "least_direct_gap_eV": 1.69, "density_g_per_cm3": 4.26, "volume_Å3_per_atom": 21.12, "magnetic_order": "none", "dimensions_of_bonding": 3, "is_polar": false, "nearest_neighbours_Å": {"Ag–S": 2.42, "Sc–S": 2.56}, "neighbours": {"Ag": "4 S (1 at 2.42, 2 at 2.58 and 1 at 3.13 Å), 1 Ag at 3.00 Å and 1 Sc at 3.19 Å [AgS₄, with angles of 81, 93, 116 and 132°]", "Sc": "6 S at 2.56 to 2.62 Å and 1 Ag at 3.19 Å [ScS₆ octahedron, angles 86 to 95°]", "S1": "2 Ag at 2.42 and 3.13 Å and 3 Sc (2 at 2.56 and 1 at 2.59 Å)", "S2": "3 Sc (1 at 2.57 and 2 at 2.62 Å) and 2 Ag at 2.58 Å"}, "shortest_distances_of_other_pairs_Å": {"Sc–Sc": 3.74}, "lowest_mixture_of_other_formulas": [{"formula": "Sc2S3", "space_group": "Fddd", "share_of_atoms": 0.625, "formation_energy_eV_per_atom": -2.197, "structure_is_from": "the Materials Project"}, {"formula": "Ag2S", "space_group": "Cmcm", "share_of_atoms": 0.375, "formation_energy_eV_per_atom": -0.125, "structure_is_from": "the Materials Project"}], "energy_above_that_mixture_meV_per_atom": -6}, "structure": {"cell": {"a": 14.095, "b": 3.744, "c": 6.524, "beta": 101.1}, "sites": [["Ag", "4i", 0.0263, 0, 0.2338], ["Sc", "4i", 0.2538, 0, 0.2495], ["S", "4i", 0.1476, 0, 0.8785], ["S", "4i", 0.3521, 0, 0.6253]], "relaxed_in": "r²SCAN", "before_relaxation": {"source": "a calculated one from the Alexandria database", "space_group": "C2/m", "cell": {"a": 14.206, "b": 3.767, "c": 6.565, "beta": 102.28}, "sites": [["Ag", "4i", 0.0271, 0, 0.2345], ["Sc", "4i", 0.2534, 0, 0.2484], ["S", "4i", 0.1478, 0, 0.8737], ["S", "4i", 0.3509, 0, 0.6288]]}}, "notes_on_the_results": {"notes": ["Through its 4 S, Ag shares a face with 1 Sc, an edge with 1 Ag, and corners with 2 Ag (Ag–S–Ag 93°) and 9 Sc. Through its 6 S, Sc shares a face with 1 Ag, edges with 6 Sc, and corners with 9 Ag.", "Another structure of this formula, one from Alexandria in space group C2, lies 2 meV per atom below the crystal, which counts as a tie, and its volume is about 6% smaller.", "No moments survive from a start with parallel spins.", "The band gap is indirect, from Γ to the zone-boundary point k = (0.5, 0.5, −0.5). The least direct gap lies at Γ. Here k is in the reciprocal axes of the conventional cell."]}, "run_times": {"relaxation_and_ground_state": ["The learned potential PET-MAD, first guess at the structure, which DFT may not use (8 atoms): 12 s on 4 vCPUs (AMD EPYC).", "r²SCAN single point, 2 runs (8 atoms): 10 s (72 k-points, spin-polarised) and 14 s (240 k-points) on 4 vCPUs (AMD EPYC).", "r²SCAN relaxation (8 atoms, 72 k-points, 6 steps): 11 s on 4 vCPUs (AMD EPYC).", "r²SCAN single point with band energies, 2 runs (8 atoms, 72 k-points): 11 s (bands at 27 k-points) and 20 s (bands at 133 k-points) on 4 vCPUs (AMD EPYC).", "Together these used 5.2 vCPU-minutes."]}}